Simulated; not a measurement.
{"property": "adsorption energy", "adsorbate": "Hf(NMe2)4", "adsorbate_name": "tetrakis(dimethylamido)hafnium", "adsorbate_formula": "C8H24HfN4", "surface": "bare wurtzite ZnO(10-10)", "series": ["Adsorption of compounds of Hf on bare wurtzite ZnO(10-10), changing the ligands", "Adsorption of the compounds M(NMe2)4 on bare wurtzite ZnO(10-10), changing the central atom M", "Adsorption of Hf(NMe2)4 on the bare nonpolar faces of hexagonal semiconductors, changing the compound", "Adsorption of Hf(NMe2)4 on bare oxides, changing the oxide", "Adsorption of Hf(NMe2)4 on wurtzite ZnO(10-10), changing how the surface is ended"], "definition": "The energy of the slab with one adsorbate, less those of the relaxed clean slab and the free adsorbate, so that a negative one means binding. It has no zero-point, thermal or spin–orbit term.", "method": "Plane-wave PAW DFT, with a dipole correction and Gaussian smearing of 0.01 eV, extrapolated to none. r²SCAN+rVV10 relaxed the slabs at a cutoff of 570 eV with the Γ point. rev-vdW-DF2, RPBE-D3, HSE06-D3 and ωB97M-V are self-consistent single points on those structures, at 510 eV (570 for ωB97M-V). D3 is the dftd3 library's, with zero damping for RPBE and Becke–Johnson damping for HSE06. The free adsorbate is in a box, at Γ, relaxed from a conformer that the learned potential OrbMol chose. The DFT code's cutoffs are the middle of a smooth edge, and its single points have its search for lower electronic states. The slab's runs have no spin, and that with the adsorbate was tested for a magnetic state.", "slab": "The slab was cut from the bulk crystal, with 4 bilayers, of which the lowest 2 are held. Its back is bare and relaxed. Its pattern was then repeated in a wider cell. Its cell has 88 Zn and 88 O, and one adsorbate on one side, which is 0.54 per nm².", "search": "The learned potential PET-MAD with D3 and another learned potential proposed poses from 240 starts and 48 further moves. DFT took a few steps in 10 trials, and went on to relax 2. The search was for the whole molecule, and didn't look for its reactions, whose products may lie much lower. Starts were put in contact, so a barrier may lie between the gas and a structure here.", "known_errors": "Against 25 measured energies of small molecules on bare MgO, TiO₂ and ZnO, r²SCAN+rVV10 passed our check. It missed them by 0.12 eV on average (20% of their mean), always binding too strongly, and changes between like cases by 0.08 eV (23%). The other methods' errors in the energies were 9% in rev-vdW-DF2, 17% in RPBE-D3, 24% in HSE06-D3 and 19% in ωB97M-V. None of those adsorbates had Hf, so this case counts as unchecked. In 76 adsorptions of molecules on silicon and, less often, its oxide and nitride, mostly weak ones, the mean differences from our values corrected to CCSD(T) were 8% (0.05 eV) for r²SCAN+rVV10, 10% for rev-vdW-DF2, 12% for ωB97M-V, 15% for RPBE-D3 and 17% for HSE06-D3. In 70 random cases, two searches that were at least as thorough as this one differed by over 0.05 eV in five (by up to 1.2 eV, or about 50%), and in a sixth only one of them found a minimum with the molecule whole. So a lower structure is missed in a few per cent or more. In 25 cases, 1.3 to 2 times the area moved the energy by 0.02 eV on average (1%), and 0.19 at most. In 27 cases on nine crystalline faces, a slab half as thick again moved it by 0.01 eV on average (1%) and 0.08 at most, but on rutile TiO₂(110) the thickness moved it by up to 0.3 eV (12%).", "adsorption_energy_eV": {"r²SCAN+rVV10": -4.02, "rev-vdW-DF2": -3.34, "RPBE-D3": -3.72, "HSE06-D3": -3.86, "ωB97M-V": -4.22}, "agreement": "The 5 functionals agree on the sign. They span 0.88 eV, or 22% of r²SCAN+rVV10's value.", "log10_of_the_desorption_rate_per_s": {"about": "Only an estimate, which takes the binding energy for the barrier. Its prefactor of 1e16 per second is assumed, and could be off by two or three powers of ten. Each 0.1 eV of error in the energy is about another, and r²SCAN+rVV10 mostly binds too strongly, so the true rate is probably higher, and may lie outside the range. A reaction may come first.", "150 °C": {"r²SCAN+rVV10": -32, "range_over_the_functionals": [-34, -24]}, "300 °C": {"r²SCAN+rVV10": -19, "range_over_the_functionals": [-21, -13]}}, "in_r²SCAN+rVV10": {"geometry": {"about": "A bond here is a distance within 0.4 Å of the sum of two covalent radii, or 0.3 Å with H.", "binding": "Its Hf is bonded to 2 O of the surface; 3 of its N are each bonded to 1 Zn of the surface.", "bonds_to_the_surface": {"adsorbate Hf (which had bonds to 4 N) to surface O (which had bonds to 3 Zn)": {"ang": [2.17, 2.25], "bond_index_ICOBI": [0.59, 0.5]}, "adsorbate N (which had bonds to 2 C and 1 Hf) to surface Zn (which had bonds to 3 O)": {"ang": [2.02, 2.03, 2.05], "bond_index_ICOBI": [0.29, 0.28, 0.25]}}, "height_of_its_lowest_Hf_over_the_outermost_O_ang": 1.7, "its_most_changed_bonds_free_and_adsorbed_ang": {"Hf–N": [[2.034, 2.374], [2.034, 2.317], [2.034, 2.268], [2.035, 2.044]], "C–N": [[1.449, 1.486], [1.445, 1.48], [1.445, 1.475], [1.449, 1.476]], "C–H": [[1.1, 1.082], [1.092, 1.106], [1.1, 1.087], [1.096, 1.087]]}, "largest_move_in_the_slab_but_for_H_ang": {"Zn": 0.47}, "shortest_distance_to_its_periodic_images_ang": 6.29}, "parts_of_the_energy_eV": {"straining_the_slab": 1.9, "straining_the_adsorbate": 3.96, "between_its_periodic_images_without_the_slab": 0.0, "joining_the_two_in_those_shapes": -9.88}, "rVV10's_term_within_the_whole_eV": -1.09, "bader_charges_e": {"net_on_the_adsorbate's_atoms": 0.28, "at_its_closest_bonds_before_and_after": {"adsorbate Hf (which had bonds to 4 N)": [2.4, 2.55], "surface O (which had bonds to 3 Zn)": [-1.24, -1.32], "adsorbate N (which had bonds to 2 C and 1 Hf)": [-1.27, -1.2], "surface Zn (which had bonds to 3 O)": [1.24, 1.26]}}, "dipole_of_the_free_adsorbate_debye": 0.01, "shift_of_the_vacuum_level_on_adsorption_eV": -0.78, "other_relaxed_structures": [{"binding": "Its Hf is bonded to 1 O of the surface; 2 of its N are each bonded to 1 Zn of the surface.", "closest_bonds": ["adsorbate Hf (which had bonds to 4 N) to surface O (which had bonds to 3 Zn), 2.07 Å", "adsorbate N (which had bonds to 2 C and 1 Hf) to surface Zn (which had bonds to 3 O), 1.98 Å"], "energy_from_the_same_zero_eV": -3.94}], "structure": {"about": "In Å, from the slab's nearest atom, with z along the outward normal.", "cell_ang": [[14.2, 0.0, 0.0], [-4.99, 12.984, 0.0], [0.0, 0.0, 33.0]], "adsorbate": ["Hf -2.73 -0.74 1.67", "C 0.20 -0.17 2.78", "N -0.71 0.49 1.82", "C -0.67 1.92 2.11", "H 1.23 0.21 2.68", "H -0.12 0.00 3.82", "H 0.22 -1.25 2.61", "H -0.81 2.12 3.18", "H -1.50 2.47 1.62", "H 0.26 2.40 1.79", "C -1.49 -3.55 2.06", "N -2.85 -3.00 1.84", "C -3.74 -3.78 2.74", "H -1.42 -4.60 1.72", "H -0.72 -3.00 1.52", "H -1.23 -3.55 3.12", "H -4.73 -3.88 2.32", "H -3.80 -3.34 3.74", "H -3.35 -4.80 2.84", "C -2.97 0.68 4.13", "N -2.66 -0.67 3.71", "C -2.30 -1.47 4.86", "H -3.19 1.33 3.27", "H -2.14 1.15 4.67", "H -3.86 0.72 4.78", "H -1.99 -2.47 4.56", "H -1.46 -1.01 5.42", "H -3.13 -1.57 5.56", "C -5.51 0.85 2.08", "N -5.04 -0.53 1.83", "C -5.76 -1.34 2.83", "H -5.49 1.07 3.15", "H -4.93 1.60 1.56", "H -6.56 0.97 1.77", "H -5.33 -1.22 3.83", "H -6.81 -1.05 2.86", "H -5.75 -2.40 2.57"], "nearest_atoms_of_the_slab": ["Zn 0.00 0.00 0.00", "Zn -5.78 -1.21 0.06", "Zn -3.56 -3.54 -0.01", "Zn -2.10 2.22 -0.39", "O -1.49 -1.39 0.01", "O -3.28 0.81 0.13", "O 0.95 -3.63 -0.05", "Zn -4.94 1.69 -0.83", "Zn -0.62 -2.93 -0.90", "O -5.55 3.32 -0.04", "Zn -1.54 -6.00 -0.40", "O -4.95 -4.84 -0.08", "Zn -8.11 1.00 -0.40", "O -6.39 0.41 -0.98", "Zn 0.99 2.94 -0.88", "O -2.02 -4.28 -1.03", "O 0.37 4.55 -0.05", "Zn -2.84 -0.65 -1.23", "O 2.54 2.20 -0.02", "O -7.17 -2.48 -0.05", "O -0.45 1.59 -1.08", "O -2.62 3.94 -0.98", "O -4.25 -1.94 -1.00", "O -2.81 -7.29 -0.04", "Zn 2.30 -2.41 -0.39", "O -9.48 -0.19 -0.05", "Zn -6.50 -4.07 -0.84", "Zn -4.32 4.63 -0.42"]}}, "orbital_levels_from_the_vacuum_eV": {"about": "A thin slab's edges differ from a thick crystal's, and may be those of either face. An empty level within 1.2 eV of the vacuum is left out.", "r²SCAN+rVV10": {"clean_slab_over_the_whole_zone": {"highest_filled": -5.9, "lowest_empty": -4.64}, "free_adsorbate": {"highest_filled": -4.74}, "with_the_adsorbate_on_the_mesh": {"highest_filled": -4.82, "lowest_empty": -3.84, "shares_of_those_on_the_adsorbate": [0.9, 0.02]}}, "HSE06": {"clean_slab_over_the_whole_zone": {"highest_filled": -6.7, "lowest_empty": -4.16}, "free_adsorbate": {"highest_filled": -5.38}, "with_the_adsorbate_on_the_mesh": {"highest_filled": -5.4, "lowest_empty": -3.43, "shares_of_those_on_the_adsorbate": [0.93, 0.02]}}}, "runs_below": "They are those on the slab with its adsorbate, and any that ran out of memory. The references' had like inputs, and are left out with their warnings. The first steps were stopped after six on purpose, which the DFT code can call a failure.", "run_times": ["run in the DFT code that needed more memory: 73 s on 8 vCPUs (AMD EPYC).", "relaxations with a learned potential, and not DFT (213 atoms): 73 s on one shared H100.", "search for poses with the learned potential PET-MAD-S 1.6.0 and D3 (213 atoms): 4,305 s on 16 vCPUs (AMD EPYC).", "r²SCAN+rVV10 first steps from several poses in the DFT code, 3 runs (213 atoms): 825 to 1,314 s each on 8 vCPUs (AMD EPYC).", "r²SCAN+rVV10 relaxation, 2 runs (213 atoms): 81 to 105 s each on 8 vCPUs (AMD EPYC).", "r²SCAN+rVV10 single point, 2 runs (213 atoms): 305 to 449 s each on 16 vCPUs (AMD EPYC).", "rev-vdW-DF2 and RPBE single points (213 atoms): 162 s on 8 vCPUs (AMD EPYC).", "HSE06 single point (213 atoms): 25 s on one H200.", "ωB97M-V single point (213 atoms): 49 s on one H200."]}